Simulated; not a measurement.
{"formula": "Cr2GeC", "space_group": "P6_3/mmc", "property": "relaxed structure and ground state", "method": {"name": "PBE0", "program": "dft", "in_general": "The crystal is relaxed with density functional theory in a plane-wave PAW code, using PBE0, a hybrid functional with a quarter of exact exchange, with spin. DFT starts from a learned potential's guess (PET-MAD or PET-OMat) where that lies near the starting structure, and from the starting structure too where the guess goes far. A few collinear magnetic orders are tried wherever a moment survives, and the relaxation keeps the starting symmetry unless such an order lowers it. All this is at 0 K, for perfectly ordered crystals, without zero-point energy, spin–orbit coupling, a Hubbard U or long-range dispersion forces. Here r²SCAN relaxes each crystal first and searches its magnetic orders. PBE0 then relaxes it again on a coarser k-mesh, and its energy is corrected to the usual mesh by the change that r²SCAN shows between the two. In HSE06, where we tested it, that leaves an error of about 2 meV per atom in an insulator, and up to 20 in a metal. Where both functionals give a crystal no moments and a gap of over 0.15 eV, and r²SCAN shows that the coarser mesh displaces its structure, that is corrected in the same way.", "caveats": ["In a magnetic alloy or element, PBE0 has several states of the d orbitals, and one of lower symmetry may lie below this one. In our tests in HSE06 one did in four of eight such metals, by 0.04 to 0.21 eV per atom. Opposed spins can themselves lower the symmetry and reach such a state, so the difference between the two orders may be off by as much."]}, "notes": ["In a magnetic alloy or element, PBE0 has several states of the d orbitals, and one of lower symmetry may lie below this one. In our tests in HSE06 one did in four of eight such metals, by 0.04 to 0.21 eV per atom. Opposed spins can themselves lower the symmetry and reach such a state, so the difference between the two orders may be off by as much.", "PBE0 began from r²SCAN's result, and ran on a coarser k-mesh. Its energy is corrected to the usual mesh by the change that r²SCAN shows between the two, which in a metal leaves it uncertain by 5 to 20 meV per atom."], "structure": {"cell": {"a": 3.022, "c": 12.445}, "sites": [["Cr", "4f", "1/3", "2/3", 0.5846], ["Ge", "2c", "1/3", "2/3", 0.25], ["C", "2a", 0, 0, 0]], "relaxed_in": "PBE0", "starting_structure": "a calculated one from the Materials Project", "before_relaxation": {"space_group": "P6_3/mmc", "cell": {"a": 2.982, "c": 12.217}, "sites": [["Cr", "4f", "1/3", "2/3", 0.5888], ["Ge", "2c", "1/3", "2/3", 0.25], ["C", "2a", 0, 0, 0]]}}, "values": {"volume_Å3_per_atom": 12.31, "density_g_per_cm3": 6.36, "formation_energy_eV_per_atom": 0.063, "band_gap_eV": 0.0, "magnetic_order": "antiferromagnetic", "net_spin_moment_μB_per_formula_unit": 0.0, "largest_atomic_spin_moment_μB": 2.37}, "notes_on_the_results": {"notes": ["Relaxed Cr₂GeC: space group P6_3/mmc, 8 atoms in the primitive cell, 12.31 Å³ per atom, 6.36 g/cm³", "Neighbours: Cr has 3 C at 2.04 Å, 3 Ge at 2.70 Å and 9 Cr (3 at 2.73 and 6 at 3.02 Å). Ge has 6 Cr at 2.70 Å and 6 Ge at 3.02 Å [anticuboctahedron]. C has 6 Cr at 2.04 Å [CCr₆ octahedron, angles 84 to 96°].", "Formation energy: 0.063 eV per atom, from antiferromagnetic bcc Cr (space group Im-3m), Ge (space group Fd-3m) and graphite (space group P6_3/mmc).", "Magnetism: antiferromagnetic, with no net moment. Spins are opposed in all of the Cr–Cr pairs at 2.73 Å and in none at 3.02 Å. The spins form (001) layers 2.1 to 4.1 Å apart, two up and two down. The moments within atomic spheres, whose radii are about 0.4 of each atom's shortest bond and so grow with it, are Cr ±2.37, Ge ±0.09 μB. r²SCAN searched the magnetic orders from 21 collinear starts, and its best with opposed spins was then relaxed in PBE0, as were parallel spins. In PBE0 it lies 83 meV per Cr below them, give or take 40 on these k-meshes. In r²SCAN itself, the best order with opposed spins lies 52 meV per Cr below parallel spins.", "r²SCAN had relaxed the crystal to 11.92 Å³ per atom.", "Band gap (PBE0): none, so it is a metal."]}, "run_times": {"this_calculation": ["r²SCAN single point, 23 runs (8 atoms): from 6 s (128 k-points, spin-polarised) to 44 s (1,024 k-points, spin-polarised) on 4 vCPUs (Intel Xeon), summing to 7.0 min.", "r²SCAN single point, 8 runs (16 atoms, spin-polarised): from 6 s (216 k-points, light settings) to 58 s (462 k-points) on 16 vCPUs, summing to 2.3 min.", "r²SCAN relaxation, 10 runs (spin-polarised): from 9 s (8 atoms, 676 k-points, 7 steps) to 60 s (16 atoms, 192 k-points, 5 steps) on 16 vCPUs, summing to 4.8 min.", "r²SCAN relaxation (8 atoms, 588 k-points, spin-polarised, 9 steps): 3.3 min on 16 vCPUs (Intel Xeon).", "PBE0 single point, 6 runs (8 atoms, 243 k-points, spin-polarised): 2.0 to 13 min each on 16 vCPUs, summing to 35 min.", "PBE0 relaxation, 3 runs (8 atoms, 243 k-points, spin-polarised): from 6.5 min (7 steps) to 18 min (5 steps) on 16 vCPUs (AMD EPYC), summing to 35 min.", "PBE0 relaxation, with its SCF unconverged, 2 runs (8 atoms, 128 k-points, spin-polarised): 33 to 48 s each on 16 vCPUs (AMD EPYC).", "Together these used 22 vCPU-hours."]}}